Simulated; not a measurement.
{"formula": "Ac4CoBr5", "space_group": "Immm", "property": "relaxed structure and formation energy", "method": {"name": "r²SCAN+rVV10", "program": "dft", "known_error": "On compounds with a large volume per atom in our tests, it missed measured formation enthalpies by 0.06 eV per atom and volumes by 1.7% on average."}, "notes": ["A learned potential took the relaxation's first steps, and DFT finished it. No distortion of lower symmetry was looked for, except any that an order of spins or orbitals brings, so the crystal may be unstable against one.", "The values with spin–orbit coupling rest on a further run, with no atom moved and the spins started along c. All the others leave it out.", "The hull is built from a list of measured and predicted phases of these elements, in the same method. Most of those were relaxed by a learned potential and then loosely by DFT, which in a few left the potential's cell as it was.", "In our tests the cohesive energies of 22 transition metals missed by 0.4 eV per atom on average, and a compound carries its elements' errors in proportion.", "The states at the Fermi level are averaged over about 0.1 eV.", "A label such as Ac1 counts that element's sites, in the structure's order.", "Our list of phases has no other structure of this formula, so none was compared.", "Actinium has no stable isotope, so this crystal is radioactive.", "Without a U, r²SCAN+rVV10 can turn an insulating oxide or halide with moments into a metal.", "r²SCAN+rVV10 can give a metal moments that are too large, or that the real one lacks, and can choose the wrong order."], "caution": "Some of these results are doubtful; see the notes after them.", "structure": {"cell": {"a": 4.272, "b": 8.834, "c": 18.276}, "sites": [["Co", "2a", 0, 0, 0], ["Ac", "4h", 0, 0.2805, 0.5], ["Ac", "4i", 0, 0, 0.1646], ["Br", "2d", 0.5, 0, 0.5], ["Br", "8l", 0, 0.2225, 0.3281]], "relaxed_in": "r²SCAN+rVV10", "before_relaxation": {"source": "a calculated one from the Alexandria database", "space_group": "C2/m", "cell": {"a": 20.349, "b": 4.264, "c": 9.173, "beta": 106.34}, "sites": [["Co", "2a", 0, 0, 0], ["Ac", "4i", 0.1517, 0, 0.1091], ["Ac", "4i", 0.4971, 0, 0.2101], ["Br", "2c", 0, 0, 0.5], ["Br", "4i", 0.3252, 0, 0.1381], ["Br", "4i", 0.3352, 0, 0.6309]]}}, "values": {"formation_energy_eV_per_atom": -1.552, "energy_above_hull_meV_per_atom": 54, "cohesive_energy_eV_per_atom": 4.33, "band_gap_eV": 0.0, "states_at_fermi_level_per_eV_per_atom": 0.27, "unenhanced_sommerfeld_coefficient_mJ_per_K2_per_mol_of_atoms": 0.64, "density_g_per_cm3": 6.58, "volume_Å3_per_atom": 34.49, "magnetic_order": "antiferromagnetic", "kind_of_order_is_decided_in_this_method": true, "net_moment_μB_per_formula_unit": 0.0, "formation_energy_with_spin_orbit_eV_per_atom": -1.543, "band_gap_with_spin_orbit_eV": 0.0, "states_at_fermi_level_with_spin_orbit_per_eV_per_atom": 0.29, "dimensions_of_bonding": 3, "is_polar": false, "nearest_neighbours_Å": {"Co–Ac": 2.89, "Ac–Br": 3.18}, "neighbours": {"Co": "6 Ac (4 at 2.89 and 2 at 3.01 Å) [octahedron, angles 84 to 96°]", "Ac1": "2 Co at 2.89 Å (96° apart), 4 Br (2 at 3.18 and 2 at 3.27 Å) and 1 Ac at 3.88 Å", "Ac2": "1 Co at 3.01 Å and 6 Br (4 at 3.25 and 2 at 3.58 Å)", "Br1": "4 Ac at 3.27 Å", "Br2": "4 Ac (1 at 3.18, 2 at 3.25 and 1 at 3.58 Å)"}, "lowest_mixture_of_other_formulas": [{"formula": "AcBr3", "space_group": "P6_3/m", "share_of_atoms": 0.6, "formation_energy_eV_per_atom": -2.394, "structure_is_from": "the Materials Project"}, {"formula": "Ac2Co2Br", "space_group": "P6_3/mmc", "share_of_atoms": 0.25, "formation_energy_eV_per_atom": -0.67, "structure_is_by_analogy": true}, {"formula": "Ac", "space_group": "P6_3/mmc", "share_of_atoms": 0.15, "formation_energy_eV_per_atom": -0.018, "lies_below_the_elements_reference": true, "structure_is_from": "the Materials Project"}], "energy_above_that_mixture_meV_per_atom": 54}, "notes_on_the_results": {"notes": ["The crystal's relaxation moved far from the starting structure.", "The crystal's relaxation began in space group C2/m with 10 atoms in the primitive cell, and ended within 0.03 Å of the higher symmetry of space group Immm.", "Through its 4 Br, Ac1 shares an edge with 1 Ac, and corners with 10 Ac (Ac–Br–Ac 81 to 180°). Through its 6 Br, Ac2 shares edges with 6 Ac, and corners with 6 Ac (Ac–Br–Ac 81 to 156°). That count leaves out Co.", "The formation energy is relative to ferromagnetic fcc Co (lower in r²SCAN+rVV10 than its usual form), fcc Ac and solid Br₂.", "It has no gap, as the valence and conduction bands overlap, by at least 0.29 eV.", "With spin–orbit coupling it has no gap, as the valence and conduction bands overlap by at least 0.32 eV. Without it there is none, as they overlap by at least 0.29 eV. The two overlaps come from different k-points, so a change in them needn't all be the coupling's."]}, "run_times": {"relaxation_and_ground_state": ["The learned potential PET-OMat, first guess at the structure, which DFT may not use (10 atoms): 14 s on 4 vCPUs (Intel Xeon).", "r²SCAN+rVV10 single point, 11 runs (10 atoms): from 37 s (64 k-points, light settings) to 7.7 min (64 k-points, spin-polarised, light settings) on 4 vCPUs (Intel Xeon), summing to 32 min.", "r²SCAN+rVV10 single point, 23 runs: from 41 s (10 atoms, 288 k-points) to 15 min (20 atoms, 48 k-points, spin-polarised, light settings) on 16 vCPUs, summing to 58 min.", "r²SCAN+rVV10 relaxation, 11 runs: from 3.9 min (10 atoms, 120 k-points, 9 steps) to 55 min (20 atoms, 60 k-points, spin-polarised, 25 steps) on 16 vCPUs, summing to 3.2 h.", "r²SCAN+rVV10 single point, with its SCF unconverged (20 atoms, 48 k-points, spin-polarised, light settings): 9.9 min on 16 vCPUs (Intel Xeon).", "r²SCAN+rVV10 single point with band energies, 2 runs (20 atoms, 135 k-points, spin-polarised): 4.5 min (bands at 21 k-points) and 8.4 min (bands at 127 k-points) on 16 vCPUs (Intel Xeon).", "r²SCAN+rVV10 single point with density of states, 2 runs (20 atoms, 36 k-points, 288-point k-mesh for the density of states, spin-polarised): 2.9 to 6.0 min each on 16 vCPUs (Intel Xeon).", "r²SCAN+rVV10+SOC single point with density of states (20 atoms, 36 k-points, 288-point k-mesh for the density of states): 41 min on 16 vCPUs (Intel Xeon).", "r²SCAN+rVV10+SOC single point with band energies (20 atoms, 36 k-points, bands at 11 k-points): 18 min on 16 vCPUs (Intel Xeon).", "Together these used 93 vCPU-hours."]}}